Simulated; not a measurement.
{"formula": "Ni2Pt3Ag", "space_group": "P4/mmm", "property": "Bader charges", "method": {"name": "r²SCAN, with Bader's analysis of the density", "program": "our DFT code", "known_error": "In our tests on over 100 crystals, our DFT code's and VASP's mean charges of an element differed by 0.01 e in the median, and by about 0.3 e at most, in perchlorates, where our DFT code's match a calculation with all the electrons."}, "notes": ["Sites are numbered by element in the order of the structure's list, and are given only where an element's atoms differ by 0.05 e or more.", "A Bader charge is not an oxidation state: in a salt it's usually smaller, and in an alloy it also counts how the atoms share the space.", "Our own script averages the atoms' charges, and gives any maximum of the density on a bond between two like atoms of a non-metal or metalloid to those atoms.", "Electrons between the atoms, as in an electride, count as an atom's unless the density has a maximum there.", "The values leave out spin–orbit coupling.", "The remaining notes are on the crystal's structure and ground state.", "r²SCAN can give a metal moments that are too large, or that the real one lacks, and can choose the wrong order."], "structure": {"cell": {"a": 2.746, "c": 11.258}, "sites": [["Ni", "2g", 0, 0, 0.157], ["Pt", "1c", 0.5, 0.5, 0], ["Pt", "2h", 0.5, 0.5, 0.3085], ["Ag", "1b", 0, 0, 0.5]], "relaxed_in": "r²SCAN", "starting_structure": "a calculated one from the Alexandria database"}, "values": {"mean_charges_e": {"Ni": 0.48, "Pt": -0.39, "Ag": 0.22}, "charges_of_unlike_sites_e": {"Pt1": -0.45, "Pt2": -0.36}, "mean_basin_volumes_Å3": {"Ni": 9.7, "Pt": 16.9, "Ag": 14.7}}, "ground_state": {"method": "r²SCAN", "program": "our DFT code", "energy_above_hull_meV_per_atom": 26, "magnetic_order": "ferromagnetic"}, "run_times": {"this_property": ["Our DFT code, r²SCAN single point with Bader charges (6 atoms, 1,296 k-points, spin-polarised): 49 s on 4 vCPUs (AMD EPYC)."]}}